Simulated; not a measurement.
{"formula": "Al2CrO5", "space_group": "Cmcm", "property": "relaxed structure and formation energy", "method": {"name": "r²SCAN+U (U = 1 eV on Cr)", "program": "dft", "known_error": "On oxides and halides with a U in our tests, it missed measured formation enthalpies by 0.03 eV per atom and volumes by 1% on average. Its competing phases and elements may have used any of our builds. Put on one zero, their energies agreed within 0.13 meV per atom in nine of ten, but about one magnetic run in fifty ended in another state."}, "notes": ["A learned potential took the relaxation's first steps, and DFT finished it. No distortion of lower symmetry was looked for, except any that an order of spins or orbitals brings, so the crystal may be unstable against one.", "The hull is built from a list of measured and predicted phases of these elements, in the same method. Most of those were relaxed by a learned potential and then loosely by DFT, which in a few left the potential's cell as it was.", "The energies of the metals with a U, and of O₂, F₂ and Cl₂, each have a shift that is fitted to measured formation enthalpies.", "A label such as O1 counts that element's sites, in the structure's order.", "The formation energy is relative to fcc Al, Cr's fitted energy and O₂'s fitted energy.", "The relaxed crystal is itself among the listed phases, one from the Materials Project.", "Its gap is called direct or indirect in the zone of the magnetic cell, which is twice as large as the crystal's primitive cell and folds its bands.", "In our tests on oxides, the gap in r²SCAN with a U missed measured ones by 0.5 eV on average, and was about as often too wide as too narrow.", "r²SCAN+U can choose the wrong magnetic order, or give one to a crystal that really has none."], "caution": "Some of these results are doubtful; see the notes after them.", "values": {"formation_energy_eV_per_atom": -2.84, "energy_above_hull_meV_per_atom": 62, "band_gap_eV": 1.08, "gap_is_direct": false, "least_direct_gap_eV": 1.13, "density_g_per_cm3": 3.92, "volume_Å3_per_atom": 9.85, "magnetic_order": "antiferromagnetic", "kind_of_order_is_decided_in_this_method": true, "net_moment_μB_per_formula_unit": 0.0, "dimensions_of_bonding": 3, "is_polar": false, "nearest_neighbours_Å": {"Cr–O": 1.8, "Al–O": 1.83}, "neighbours": {"Al": "6 O at 1.83 to 2.03 Å [AlO₆ octahedron, uneven bonds, angles 80 to 102°]", "Cr": "6 O (2 at 1.80, 2 at 1.92 and 2 at 2.07 Å)", "O1": "2 Cr at 1.92 Å and 2 Al at 2.02 Å", "O2": "1 Cr at 1.80 Å and 2 Al at 1.83 and 1.88 Å", "O3": "3 Al (2 at 1.84 and 1 at 2.03 Å) and 1 Cr at 2.07 Å"}, "shortest_distances_of_other_pairs_Å": {"Al–Al": 2.85, "Al–Cr": 2.96, "Cr–Cr": 3.56}, "lowest_mixture_of_other_formulas": [{"formula": "Al2O3", "space_group": "R-3c", "share_of_atoms": 0.625, "formation_energy_eV_per_atom": -3.397, "structure_is_from": "the Materials Project"}, {"formula": "CrO2", "space_group": "P4_2/mnm", "share_of_atoms": 0.375, "formation_energy_eV_per_atom": -2.077, "structure_is_from": "the Materials Project"}], "energy_above_that_mixture_meV_per_atom": 62}, "structure": {"cell": {"a": 3.562, "b": 9.333, "c": 9.478}, "sites": [["Al", "8f", 0, 0.1403, 0.0596], ["Cr", "4c", 0, 0.816, 0.25], ["O", "4c", 0, 0.2383, 0.25], ["O", "8f", 0, 0.0476, 0.6163], ["O", "8f", 0, 0.3122, 0.5716]], "relaxed_in": "r²SCAN+U (U = 1 eV on Cr)", "before_relaxation": {"source": "a calculated one from the Alexandria database", "space_group": "Cmcm", "cell": {"a": 3.608, "b": 9.464, "c": 9.596}, "sites": [["Al", "8f", 0, 0.1398, 0.0596], ["Cr", "4c", 0, 0.8155, 0.25], ["O", "4c", 0, 0.2363, 0.25], ["O", "8f", 0, 0.0473, 0.6152], ["O", "8f", 0, 0.3116, 0.5717]]}}, "notes_on_the_results": {"notes": ["Through its 6 O, Al shares edges with 3 Al and 3 Cr, and corners with 3 Al (Al–O–Al 126 to 151°) and 1 Cr. Through its 6 O, Cr shares edges with 6 Al, and corners with 2 Al and 2 Cr (Cr–O–Cr 136°).", "Another structure of this formula, one from the Materials Project in space group C2/c, lies 12 meV per atom below the crystal. That structure has a formation energy of −2.852 eV per atom and 9.1 Å³ per atom, and is listed with 16 atoms in its primitive cell. On its own mesh of k-points, that structure's gap is 0.7 eV in r²SCAN+U (a full calculation may find another magnetic order, and a gap that differs by about 1 eV).", "Occupations of the d shells' natural orbitals, out of 1 for each spin, with U = 1 eV on Cr: Cr, majority 0.98 × 2, 0.39, 0.37, 0.34 and minority 0.33, 0.29, 0.22, 0.15, 0.13.", "The electrons with a U may settle in several states, and this is the lowest that a search found in this cell."]}, "run_times": {"relaxation_and_ground_state": ["The learned potential PET-OMat, first guess at the structure, which DFT may not use (16 atoms): 11 s on 4 vCPUs (AMD EPYC).", "r²SCAN+U single point, 10 runs: from 10 s (32 atoms, 20 k-points, spin-polarised, light settings) to 20 s (16 atoms, 144 k-points, spin-polarised, light settings) on 4 vCPUs (AMD EPYC), summing to 2.5 min.", "r²SCAN+U single point, 11 runs (spin-polarised): from 10 s (32 atoms, 72 k-points, light settings) to 24 s (64 atoms, 48 k-points, light settings) on 16 vCPUs (AMD EPYC), summing to 2.7 min.", "r²SCAN+U search for the lowest filling of the orbitals, 2 runs (spin-polarised, light settings): 9 s (32 atoms, 12 k-points) and 45 s (16 atoms, 24 k-points) on 4 vCPUs (AMD EPYC).", "r²SCAN+U relaxation (16 atoms, 108 k-points, spin-polarised, 6 steps): 14 s on 16 vCPUs (AMD EPYC).", "r²SCAN+U single point with band energies, 2 runs (32 atoms, 144 k-points, spin-polarised): 19 s (bands at 26 k-points) and 37 s (bands at 98 k-points) on 16 vCPUs (AMD EPYC).", "Together these used 76 vCPU-minutes."]}}